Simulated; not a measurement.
{"formula": "La2Ir2Sn", "space_group": "C2/c", "property": "Mössbauer parameters", "of": {"nucleus": "119Sn"}, "method": {"name": "r²SCAN", "program": "dft", "known_error": "In our tests its isomer shifts missed 27 measured ones by 0.12 mm/s on average, and its splittings were typically a quarter off, and too large for tin(II)."}, "notes": ["The parameters are for atoms at rest. Velocities are for the γ ray of 23.87 keV. The splitting has the sign of eQVzz, for the excited level's tabulated quadrupole moment Q of −132 mb (Stone, IAEA, INDC(NDS)-0833, 2021).", "The isomer shift is against CaSnO₃ or SnO₂, from the density at the nucleus by a straight line that is fitted to the measured shifts of 27 sites. How well it ranks similar crystals hasn't been tested.", "Spin–orbit coupling is left out, which can move the gradients at and beside Ir and Sn. In our tests it moved some heavy elements' by next to nothing, and Bi's in Bi₂Se₃ by over half."], "structure": {"cell": {"a": 10.239, "b": 5.781, "c": 8.26, "beta": 103.8}, "sites": [["La", "8f", 0.1462, 0.1606, 0.1476], ["Ir", "8f", 0.1409, 0.3649, 0.495], ["Sn", "4e", 0, 0.6516, 0.25]], "relaxed_in": "r²SCAN", "starting_structure": "a calculated one from the Open Quantum Materials Database"}, "values": {"sites": {"Sn": {"isomer_shift_mm_per_s": 1.65, "quadrupole_splitting_mm_per_s": -0.43, "Vzz_1e21_V_per_m2": 5.04, "asymmetry": 0.38, "Vzz_axis": "along a"}}}, "ground_state": {"method": "r²SCAN", "program": "dft", "energy_above_hull_meV_per_atom": 0, "magnetic_order": "none"}, "notes_on_the_results": {"notes": ["By Löwdin's projections, Sn's valence shell holds 1.35 s and 2.90 p electrons, of which the p orbital along the axis of Vzz holds 0.93 electrons, and the two across it 0.98 each on average. These counts move charge from anions to cations, so they compare only between sites with like neighbours, and to about 0.03 electron. In our tests an imbalance of under 0.2 electron followed the gradient poorly. In a few test crystals an s electron was worth about +3.6 mm/s of shift, and a p electron −0.4."]}, "run_times": {"this_property": ["r²SCAN single point with electric field gradients, 2 runs (10 atoms): 23 s (810 k-points) and 46 s (1,600 k-points) on 16 vCPUs (AMD EPYC).", "r²SCAN single point (10 atoms, 405 k-points): 20 s on 16 vCPUs (AMD EPYC).", "Together these used 24 vCPU-minutes."]}}